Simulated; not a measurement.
{"formula": "MnV3Se6", "space_group": "R3", "property": "plasma frequency and Fermi velocity", "method": {"name": "r²SCAN", "program": "The DFT code and BoltzTraP2 26.3.1", "known_error": "In our tests on 28 metals, its plasma frequencies missed the measured ones by 13% in the median and were mostly too high, most of all in the magnets Fe and FeSn, at 1.7 and 2.6 times the measured."}, "notes": ["BoltzTraP2 interpolated the bands from 1342 irreducible k-points. The sums over the Fermi surface are at 300 K, without spin–orbit coupling. The plasma frequency is Drude's, unscreened. All electrons are taken to have one mean free path λ, which isn't calculated. Correlations that make electrons heavier are left out.", "These are the figures of the magnetic order that is given, and can change much with that order.", "The remaining notes are on the crystal's structure and ground state.", "r²SCAN can give a metal moments that are too large, or that the real one lacks, and can choose the wrong order."], "caution": "Some of these results are doubtful; see the notes after them.", "values": {"plasma_frequency_eV": 0.39, "rms_fermi_velocity_1e5_m_per_s": 1.22, "resistivity_times_mean_free_path_1e-16_ohm_m2": 487, "lowest_plasma_frequency_eV": 0.28, "highest_plasma_frequency_eV": 0.44, "resistivity_times_mean_free_path_along_best_axis_1e-16_ohm_m2": 399, "resistivity_times_mean_free_path_along_worst_axis_1e-16_ohm_m2": 870, "spin_polarisation_of_current_percent": 98}, "structure": {"cell": {"a": 6.455, "c": 16.941}, "sites": [["Mn", "3a", 0, 0, 0], ["V", "3a", 0, 0, 0.182], ["V", "3a", 0, 0, 0.5045], ["V", "3a", 0, 0, 0.6855], ["Se", "9b", 0.0131, 0.6701, 0.7654], ["Se", "9b", 0.02, 0.3431, 0.2643]], "relaxed_in": "r²SCAN", "starting_structure": "a calculated one from the Alexandria database"}, "ground_state": {"method": "r²SCAN", "program": "dft", "energy_above_hull_meV_per_atom": 46, "magnetic_order": "ferromagnetic"}, "notes_on_the_results": {"notes": ["The plasma frequency is 0.44 eV in the ab plane and 0.28 along c, with a root mean square of 0.39.", "The resistivity times λ is 399 × 10⁻¹⁶ Ω m² in the ab plane and 870 along c, with a harmonic mean of 487.", "The mean plasma frequency is 0.39 eV for the majority spin and 0.04 eV for the minority spin, which add in squares. In these sums the two spins have 0.08 and 0.00 states per eV and atom. With one relaxation time, the current's spin polarisation is 98%, in favour of the majority spin.", "In this method it has few carriers, whose number rests on a slight overlap of the bands, so these figures are only rough.", "The remaining notes are on the crystal's structure and ground state.", "The Mn and V ions lie on a symmetry axis and, by a rough count from the net moment, may have their d level partly filled, and no run started from a Jahn–Teller distortion that alternates from ion to ion. So r²SCAN could have missed a gap that needs such a distortion, or an order of the orbitals or charges.", "The ground state's bands, in r²SCAN, touch or overlap only slightly, and that functional can close a real gap."]}, "run_times": {"this_property": ["r²SCAN single point with band energies, 9 runs (10 atoms, 448 k-points, spin-polarised): from 26 s (bands at 60 k-points) to 94 s (bands at 447 k-points) on 16 vCPUs (AMD EPYC), summing to 9.6 min.", "BoltzTraP2, band interpolation and Boltzmann transport, 4 runs (10 atoms, 10 bands): from 4 s (60 irreducible k-points) to 12 s (1,342 irreducible k-points) on 4 vCPUs (AMD EPYC), summing to 25 s.", "Together these used 2.6 vCPU-hours."]}}